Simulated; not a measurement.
{"formula": "CuSe2Br", "space_group": "P2_1/c", "property": "spin–orbit splittings at the band edges", "method": {"name": "r²SCAN with spin–orbit coupling", "program": "dft", "known_error": "In our tests on 11 semiconductors with no atom heavier than tellurium, r²SCAN's split-off energies were typically 5% under the measured ones (in Carrier and Wei, arXiv:cond-mat/0403409), while its gaps are usually too narrow, and its spin splittings have had only one test against measurement (Sakano et al., arXiv:1205.3005)."}, "notes": ["The bands, and so the gap, were made self-consistent with spin–orbit coupling, with no atom moved.", "The crystal has an inversion, which with time reversal keeps every level twofold, so no band's spins are split.", "Coordinates of k are in the reciprocal axes of the conventional cell.", "The remaining notes are on the crystal's structure and ground state.", "r²SCAN+rVV10 puts Cu's and Ag's filled d levels too high, so such a compound's gap is typically 0.6 to 1.1 eV too narrow, and can close."], "values": {"r²SCAN_gap_without_the_coupling_eV": 0.83, "r²SCAN_gap_with_the_coupling_eV": 0.81, "valence_top_at": "near k = (0.42, 0, −0.58)", "conduction_bottom_at": "Γ", "valence_spin_splitting_meV": 0, "valence_spin_splitting_coefficient_α_eV_Å": 0, "conduction_spin_splitting_meV": 0, "conduction_spin_splitting_coefficient_α_eV_Å": 0}, "structure": {"cell": {"a": 7.853, "b": 4.807, "c": 11.84, "beta": 116.46}, "sites": [["Cu", "4e", 0.1847, 0.1648, 0.2478], ["Se", "4e", 0.3002, -0.0008, 0.6543], ["Se", "4e", 0.4233, 0.6733, 0.8414], ["Br", "4e", 0.0999, 0.0855, 0.8928]], "relaxed_in": "r²SCAN+rVV10", "starting_structure": "a calculated one from the Materials Project"}, "ground_state": {"method": "r²SCAN+rVV10", "program": "dft", "energy_above_hull_meV_per_atom": 0, "magnetic_order": "none"}, "notes_on_the_results": {"notes": ["Without the coupling, neither edge is a threefold level that lies clear of the other bands, so no split-off energy is given."]}, "run_times": {"this_property": ["r²SCAN single point (16 atoms, 24 k-points): 20 s on 4 vCPUs (AMD EPYC).", "r²SCAN single point (16 atoms, 96 k-points): 11 s on 16 vCPUs (AMD EPYC).", "r²SCAN single point with band energies, 2 runs (16 atoms, 60 k-points): 13 s (bands at 38 k-points) and 26 s (bands at 125 k-points) on 16 vCPUs (AMD EPYC).", "r²SCAN single point with band energies (16 atoms, 60 k-points, bands at 10 k-points): 30 s on 4 vCPUs (AMD EPYC).", "r²SCAN+SOC single point with band energies (16 atoms, 36 k-points, with a search for the band edges over many further k-points): 26 s on 16 vCPUs (AMD EPYC).", "Together these used 24 vCPU-minutes."]}}